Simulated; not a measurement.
{"formula": "CuHgI2", "space_group": "P2/m", "property": "relaxed structure and formation energy", "method": {"name": "r²SCAN+rVV10", "program": "our DFT code"}, "notes": ["The values with spin–orbit coupling rest on a further run, with no atom moved. All the others leave it out. In our tests on six compounds, our DFT code and VASP differed by 0.01 eV per atom on average in the coupling's effect on the formation energy.", "The hull is built from a list of measured and predicted phases of these elements, in the same method. Most of those were relaxed by a learned potential and then loosely by DFT, which in a few left the potential's cell as it was.", "In our tests the cohesive energies of 22 transition metals missed by 0.4 eV per atom on average, and a compound carries its elements' errors in proportion.", "A label such as I1 counts that element's sites, in the structure's order.", "The formation energy is relative to fcc Cu, solid Hg and solid I₂.", "Our list of phases has no other structure of this formula, so none was compared.", "r²SCAN binds monovalent Cu in halides too weakly against divalent Cu and the metal, by 0.3 to 0.5 eV for each Cu atom in our tests against measurement. So it makes the real CuCl, CuBr and CuI unstable, and halides with less Cu too stable.", "r²SCAN+rVV10 puts Cu's and Ag's filled d levels too high, so such a compound's gap is typically 1 to 2 eV too narrow, and can close."], "values": {"formation_energy_eV_per_atom": -0.19, "energy_above_hull_meV_per_atom": 58, "cohesive_energy_eV_per_atom": 2.14, "band_gap_eV": 0.87, "gap_is_direct": true, "least_direct_gap_eV": 0.87, "density_g_per_cm3": 6.62, "volume_Å3_per_atom": 32.47, "magnetic_order": "none", "formation_energy_with_spin_orbit_eV_per_atom": -0.179, "band_gap_with_spin_orbit_eV": 0.79, "least_direct_gap_with_spin_orbit_eV": 0.79, "dimensions_of_bonding": 3, "is_polar": false, "nearest_neighbours_Å": {"Cu–I": 2.57, "Hg–Hg": 2.63}, "neighbours": {"Cu": "4 I (1 at 2.57, 2 at 2.62 and 1 at 2.63 Å) and 1 Cu at 2.60 Å [CuI₄ tetrahedron, angles 106 to 120°]", "Hg": "1 Hg at 2.63 Å and 3 I (1 at 2.88 and 2 at 3.12 Å) [HgI₃, with angles of 86 and 91°]", "I1": "2 Cu at 2.57 and 2.63 Å (60° apart) and 2 Hg at 3.12 Å", "I2": "2 Cu at 2.62 Å (109° apart) and 1 Hg at 2.88 Å"}, "lowest_mixture_of_other_formulas": [{"formula": "HgI2", "space_group": "Cmc2_1", "share_of_atoms": 0.75, "formation_energy_eV_per_atom": -0.332, "structure_is_from": "the Materials Project"}, {"formula": "Cu", "share_of_atoms": 0.25}], "energy_above_that_mixture_meV_per_atom": 58}, "structure": {"cell": {"a": 6.863, "b": 4.262, "c": 9.379, "beta": 108.74}, "sites": [["Cu", "2m", 0.0444, 0, 0.3752], ["Hg", "2n", 0.4431, 0.5, 0.1212], ["I", "2m", 0.3356, 0, 0.6384], ["I", "2n", 0.0943, 0.5, 0.2288]], "relaxed_in": "r²SCAN+rVV10", "before_relaxation": {"source": "a calculated one from the Alexandria database", "space_group": "P2/m", "cell": {"a": 7.164, "b": 4.423, "c": 9.435, "beta": 105.88}, "sites": [["Cu", "2m", 0.0547, 0, 0.3729], ["Hg", "2n", 0.4788, 0.5, 0.1384], ["I", "2m", 0.3137, 0, 0.6394], ["I", "2n", 0.1205, 0.5, 0.2413]]}}, "notes_on_the_results": {"notes": ["DFT reaches this structure both by itself and after a learned potential has taken the relaxation's first steps. No distortion of lower symmetry was looked for, except any that an order of spins or orbitals brings, so the crystal may be unstable against one.", "Through its 4 I, Cu shares an edge with 1 Cu, and corners with 2 Cu (Cu–I–Cu 109°) and 6 Hg. Through its 3 I, Hg shares corners with 6 Cu and 2 Hg (Hg–I–Hg 86°).", "No lower state came from starting with parallel or opposed spins.", "The band gap is direct, at the zone-boundary point k = (0, 0, 0.5). The valence bands are as high at a point near k = (0, 0.11, 0.5), to within 0.01 eV. Here k is in the reciprocal axes of the conventional cell."], "on_the_method": {"known_error": "On compounds with a large volume per atom in our tests, it missed measured formation enthalpies by 0.06 eV per atom and volumes by 1.7% on average. Its competing phases and elements may have used any of our builds. Put on one zero, their energies agreed within 0.13 meV per atom in nine of ten, but about one magnetic run in fifty ended in another state."}}, "run_times": {"relaxation_and_ground_state": ["The learned potential PET-MAD, first guess at the structure, which DFT may not use (8 atoms): 9 s on 4 vCPUs (Intel Xeon).", "Our DFT code, r²SCAN+rVV10 single point, 6 runs (8 atoms): from 12 s (24 k-points, light settings) to 33 s (144 k-points) on 4 vCPUs (Intel Xeon), summing to 2.1 min.", "Our DFT code, r²SCAN+rVV10 single point (8 atoms, 192 k-points): 8 s on 16 vCPUs (Intel Xeon).", "Our DFT code, r²SCAN+rVV10 relaxation (8 atoms, 72 k-points, 9 steps): 14 s on 16 vCPUs (Intel Xeon).", "Our DFT code, r²SCAN+rVV10 relaxation, 2 runs (8 atoms, 36 k-points): 8 s (2 steps) and 16 s (7 steps) on 4 vCPUs (Intel Xeon).", "Our DFT code, r²SCAN+rVV10 single point with band energies (8 atoms, 36 k-points, bands at 98 k-points): 8 s on 16 vCPUs (Intel Xeon).", "Our DFT code, r²SCAN+rVV10 single point with band energies, 2 runs (8 atoms, 36 k-points): 19 s (bands at 16 k-points) and 24 s (bands at 25 k-points) on 4 vCPUs (Intel Xeon).", "Our DFT code, r²SCAN+rVV10+SOC single point with band energies (8 atoms, 24 k-points, bands at 14 k-points): 13 s on 16 vCPUs (Intel Xeon).", "Together these used 25 vCPU-minutes."]}}